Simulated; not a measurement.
{"formula": "RbTlFe2I8", "space_group": "C2/m", "property": "band gap", "method": {"name": "HSE06, without phonons or spin–orbit coupling, but for the values that name the coupling", "program": "dft", "known_error": "In our tests on 44 magnetic insulators of 3d metals, HSE06 missed the measured gap, mostly an edge of absorption, by 0.7 eV on average, and was usually too wide."}, "notes": ["Those differ slightly, which adds to the error of any difference between the runs, and can by itself fail a check.", "Whether the gap is direct is judged in the zone of the magnetic cell, which is twice as large as the crystal's primitive cell and folds its bands.", "That is with the moments along c, and is only an estimate, since a magnet's band edges may be other states in the two methods.", "The remaining notes are on the crystal's structure and ground state.", "r²SCAN+U+rVV10 can choose the wrong magnetic order, or give one to a crystal that really has none."], "caution": "The crystal's structure or ground state is in some doubt; see the notes after the results.", "structure": {"cell": {"a": 12.762, "b": 9.572, "c": 8.904, "beta": 108.26}, "sites": [["Rb", "2a", 0, 0, 0], ["Tl", "2c", 0, 0, 0.5], ["Fe", "4i", 0.3693, 0, 0.1964], ["I", "4i", 0.2458, 0, 0.3748], ["I", "4i", 0.2618, 0, 0.9028], ["I", "8j", 0.0023, 0.2909, 0.2631]], "relaxed_in": "r²SCAN+U+rVV10 (U = 2.5 eV on Fe)", "starting_structure": "a calculated one from the Alexandria database"}, "values": {"band_gap_eV": 2.2, "gap_type": "indirect", "least_direct_gap_eV": 2.23, "band_gap_with_spin_orbit_eV": 2.06, "sizes_of_the_largest_moments_within_atomic_spheres_μB": {"Fe": 3.88, "I": 0.12}}, "ground_state": {"method": "r²SCAN+U+rVV10", "program": "dft", "energy_above_hull_meV_per_atom": 101, "band_gap_eV": 1.48, "band_gap_with_spin_orbit_eV": 1.33, "magnetic_order": "antiferromagnetic"}, "notes_on_the_results": {"notes": ["The gap with spin–orbit coupling is HSE06's, less the 0.14 eV that the coupling takes from the gap in r²SCAN+U+rVV10 on this structure.", "The remaining notes are on the crystal's structure and ground state.", "The crystal's relaxation began in space group P-3m1 with 12 atoms in the primitive cell, and didn't keep that symmetry.", "The ground state's band edges weren't searched for again with spin–orbit coupling, so its gap with that may be too wide."]}, "run_times": {"this_property": ["HSE06 single point with band energies (24 atoms, 9 k-points, bands at 7 k-points, spin-polarised): 4.4 min on 32 vCPUs (Intel Xeon).", "PBEsol+U single point (24 atoms, 4 k-points, spin-polarised): 28 s on 4 vCPUs (Intel Xeon).", "PBEsol+U single point (24 atoms, 4 k-points, spin-polarised): 7 s on 16 vCPUs (Intel Xeon).", "HSE06 single point with band energies, 2 runs (24 atoms, 9 k-points, bands at 7 k-points, spin-polarised): 24 to 25 min each on 32 vCPUs (Intel Xeon).", "PBEsol+U search for the lowest filling of the orbitals (24 atoms, 4 k-points, spin-polarised, light settings): 1.9 min on 4 vCPUs (Intel Xeon).", "Together these used 29 vCPU-hours."]}}